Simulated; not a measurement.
{"material": "amorphous La₃₄Nb₃₃Ti₃₃ oxide", "family": "optical oxide films and glasses", "design": {"base": "Ti", "second": "Nb", "second_percent": 33, "third": "La", "third_percent": 34, "fourth": null, "fourth_percent": 0}, "nominal_atomic_percent": {"La": 11.35, "Nb": 11.02, "O": 66.61, "Ti": 11.02}, "method": "One cell of this glass, which learned potentials quenched from the melt and DFT then relaxed. One cell's values scatter about the glass's. Springs kept the hot anions from pairing. So fast a quench leaves more disorder than a real glass has, and the composition may really crystallise or unmix. VASP then calculated the cells in r²SCAN+rVV10 at one k-point, without spin. A cell counts as relaxed if no force is over 0.15 eV/Å. A learned potential proposes how the ions follow a strain or a field, and directions in which it slides are pinned. That can leave one cell's modulus a fifth too high. The moduli are Voigt's averages, an upper bound. Neighbours are counted within 1.32 times the cation's usual distance to its three nearest anions, and their means are over the cations. The mean bond length averages each kind of bond's median. The formation energy is from the elements' crystals and molecules, whose runs had their own cutoff and k-meshes, with no correction. The electrons' responses are plain r²SCAN's. The spectrum is of independent electrons on a finer mesh, with the empty bands raised by HSE06's shift. Tauc's line is fitted where α is 30,000 to 200,000 per cm, and no gap is given where it ends well below the cells' lowest transitions. The index is at 633 nm, from ε∞ in a finite field, with that spectrum's dispersion.", "check_against_measurements": {"summary": "Against measurements on dense films and bulk glasses of oxides and oxynitrides, this method's mean error, and its root-mean-square error in a change, were: density 1% low and 5% (45 cases); Young's modulus 18% low and 21% (29 cases); index 1% high and 3% (34 cases); dielectric constant κ 3% low and 37% (76 cases); Tauc gap 13% low and 23% (31 cases, and 1 with no value). Over amorphous materials of all sorts, they were 1% high and 2% for 50 bond lengths, and 1% high and 13% for 53 coordination numbers. No formation energy or thermal conductivity was compared.", "properties": {"density": {"bar": "met", "least_change_taken_as_resolved": "12%"}, "Young's modulus": {"bar": "missed, with an error in a change of 21% (23% among films), against a bar of 11% and 64% for predicting no change", "least_change_taken_as_resolved": "26%"}, "refractive index": {"bar": "missed, with an error in a change of 4.1% among films, against a bar of 3.5% and 19% for predicting no change", "least_change_taken_as_resolved": "7%"}, "dielectric constant κ": {"bar": "missed, with an error in a change of 37% (45% among films), against a bar of 15% and 90% for predicting no change", "least_change_taken_as_resolved": "57%"}, "Tauc gap": {"bar": "missed, with an error in a change of 23%, against a bar of 9% and 39% for predicting no change", "least_change_taken_as_resolved": "26%"}, "mean bond length": {"bar": "missed, with an error in a change of 2.7% among films, against a bar of 2% and 22% for predicting no change", "least_change_taken_as_resolved": "4%"}, "mean coordination number": {"bar": "missed, with an error in a change of 13% (15% among films), against a bar of 10% and 69% for predicting no change", "least_change_taken_as_resolved": "17%"}}}, "known_limit": "In the comparison with measurements, five of nine films with much La or Zr had a calculated κ of 1.6 to 1.8 times the measured one, though two of LaLuO₃ had a third too little. So a rise in κ that comes from adding either may not be real.", "atoms_in_the_cell": {"La": 12, "Nb": 10, "O": 65, "Ti": 11}, "density_g_per_cm3": 5.224, "youngs_modulus_gpa": 89.874, "mean_coordination": 6.303, "mean_bond_length_angstrom": 2.194, "formation_energy_ev_per_atom": -3.389, "bulk_modulus_gpa": 83.625, "shear_modulus_gpa": 34.02, "failures": [], "structure_from_the_learned_potential": {"cubic_cell_side_angstrom": 10.974, "positions_angstrom": {"La": [[1.176, 9.689, 9.866], [7.1, 6.732, 0.329], [1.269, 4.467, 7.712], [3.263, 7.994, 1.908], [9.464, 6.376, 5.849], [4.213, 1.724, 2.234], [6.149, 6.636, 3.916], [5.149, 4.66, 8.164], [0.434, 2.321, 4.424], [0.444, 9.582, 5.721], [1.154, 2.974, 0.149], [7.89, 0.022, 6.361]], "Nb": [[2.772, 7.175, 6.085], [10.14, 6.207, 9.911], [3.66, 4.552, 4.462], [8.929, 3.456, 8.662], [0.933, 5.565, 2.652], [9.74, 7.994, 2.542], [5.429, 10.22, 10.434], [8.84, 0.409, 0.089], [3.622, 1.329, 8.673], [0.654, 0.002, 1.939]], "O": [[3.503, 3.204, 0.496], [5.282, 1.023, 9.503], [7.475, 3.978, 7.466], [8.888, 1.654, 7.919], [2.776, 7.698, 7.868], [7.308, 7.327, 6.011], [3.424, 6.415, 4.097], [4.676, 10.703, 1.007], [10.796, 7.749, 9.071], [9.963, 6.111, 3.335], [2.059, 10.028, 1.329], [9.217, 2.532, 3.045], [5.823, 2.204, 4.252], [10.142, 4.201, 4.934], [7.477, 10.893, 4.091], [9.907, 5.052, 7.939], [3.143, 2.675, 4.942], [0.893, 6.955, 5.977], [8.066, 2.168, 5.242], [4.744, 7.696, 5.839], [9.758, 8.535, 4.284], [8.349, 7.094, 9.266], [5.984, 4.35, 10.802], [1.599, 1.716, 2.181], [0.447, 10.891, 3.758], [10.825, 0.856, 0.325], [9.486, 8.878, 6.962], [7.685, 4.799, 4.54], [7.302, 10.24, 10.76], [3.905, 5.737, 9.988], [9.663, 10.143, 9.658], [7.877, 7.701, 2.363], [0.956, 2.459, 6.7], [0.903, 7.498, 2.568], [3.122, 5.298, 6.526], [3.993, 9.698, 9.16], [5.296, 8.272, 10.763], [0.707, 5.139, 9.986], [2.385, 5.529, 1.44], [3.444, 0.646, 6.93], [7.202, 9.334, 8.196], [5.445, 7.033, 8.316], [1.639, 4.561, 4.083], [9.785, 6.805, 0.639], [3.3, 3.165, 8.494], [5.31, 4.724, 5.45], [4.067, 0.215, 4.235], [5.56, 2.349, 6.79], [0.794, 10.741, 7.85], [6.568, 2.203, 1.733], [5.723, 9.949, 6.153], [10.227, 0.65, 5.959], [4.344, 4.13, 2.83], [10.297, 9.49, 1.472], [8.549, 0.493, 1.837], [5.059, 8.701, 3.364], [8.295, 2.139, 10.46], [2.665, 8.908, 5.074], [5.085, 6.297, 1.609], [8.658, 4.58, 10.217], [10.794, 2.785, 8.98], [10.885, 4.2, 1.906], [7.842, 4.744, 1.839], [2.289, 0.974, 9.872], [2.538, 7.912, 10.631]], "Ti": [[7.338, 3.465, 0.666], [9.106, 4.317, 3.375], [3.901, 7.737, 9.479], [8.953, 8.753, 8.659], [10.832, 1.292, 7.577], [4.137, 4.925, 0.656], [4.483, 9.471, 4.85], [6.797, 3.338, 5.61], [6.156, 8.198, 7.063], [7.585, 1.474, 3.376], [4.389, 1.514, 5.559]]}}, "structure_relaxed_by_dft": {"cubic_cell_side_angstrom": 10.978, "positions_angstrom": {"La": [[1.161, 9.702, 9.886], [7.092, 6.726, 0.316], [1.265, 4.473, 7.72], [3.261, 7.992, 1.895], [9.472, 6.394, 5.842], [4.21, 1.73, 2.259], [6.138, 6.624, 3.9], [5.151, 4.687, 8.168], [0.418, 2.328, 4.42], [0.437, 9.592, 5.726], [1.174, 2.978, 0.14], [7.892, 0.031, 6.369]], "Nb": [[2.77, 7.17, 6.062], [10.15, 6.206, 9.929], [3.652, 4.53, 4.478], [8.93, 3.456, 8.681], [0.944, 5.565, 2.645], [9.737, 7.987, 2.53], [5.429, 10.223, 10.458], [8.843, 0.42, 0.079], [3.629, 1.329, 8.688], [0.652, 0.015, 1.946]], "O": [[3.519, 3.201, 0.495], [5.29, 1.021, 9.519], [7.463, 3.961, 7.498], [8.891, 1.658, 7.923], [2.79, 7.703, 7.852], [7.312, 7.353, 5.992], [3.404, 6.408, 4.102], [4.678, 10.714, 1.025], [10.801, 7.757, 9.093], [9.973, 6.101, 3.34], [2.053, 10.026, 1.347], [9.232, 2.543, 3.042], [5.833, 2.195, 4.252], [10.14, 4.204, 4.943], [7.483, 10.894, 4.084], [9.9, 5.055, 7.95], [3.16, 2.648, 4.921], [0.886, 6.955, 5.986], [8.071, 2.167, 5.231], [4.742, 7.696, 5.835], [9.785, 8.518, 4.283], [8.353, 7.105, 9.288], [5.996, 4.376, 10.798], [1.601, 1.721, 2.186], [0.432, 10.903, 3.765], [10.828, 0.847, 0.316], [9.504, 8.868, 6.966], [7.682, 4.799, 4.555], [7.305, 10.254, 10.767], [3.909, 5.759, 10.0], [9.658, 10.149, 9.668], [7.877, 7.689, 2.352], [0.959, 2.472, 6.699], [0.908, 7.49, 2.562], [3.122, 5.288, 6.518], [3.991, 9.711, 9.165], [5.282, 8.276, 10.768], [0.714, 5.145, 9.988], [2.399, 5.526, 1.43], [3.44, 0.645, 6.937], [7.215, 9.346, 8.178], [5.462, 7.042, 8.317], [1.644, 4.542, 4.076], [9.824, 6.805, 0.663], [3.306, 3.17, 8.52], [5.317, 4.706, 5.464], [4.073, 0.203, 4.223], [5.576, 2.314, 6.789], [0.782, 10.755, 7.854], [6.568, 2.215, 1.732], [5.719, 9.957, 6.143], [10.224, 0.659, 5.959], [4.36, 4.14, 2.845], [10.301, 9.495, 1.482], [8.577, 0.509, 1.831], [5.046, 8.692, 3.356], [8.287, 2.159, 10.45], [2.655, 8.907, 5.063], [5.083, 6.298, 1.617], [8.683, 4.598, 10.242], [10.804, 2.786, 8.994], [10.896, 4.207, 1.89], [7.831, 4.754, 1.851], [2.295, 0.968, 9.887], [2.524, 7.923, 10.615]], "Ti": [[7.332, 3.476, 0.67], [9.099, 4.33, 3.383], [3.89, 7.752, 9.468], [8.961, 8.754, 8.664], [10.834, 1.305, 7.57], [4.14, 4.931, 0.658], [4.475, 9.465, 4.841], [6.792, 3.329, 5.623], [6.156, 8.21, 7.051], [7.595, 1.476, 3.38], [4.398, 1.478, 5.564]]}}, "run_times": ["melt and quench on the learned potential PET-MAD-S 1.6 (with VASP's single points, to correct its pressure), 6 runs (98 to 99 atoms): 7,803 to 8,325 s each on 4 vCPUs (AMD EPYC).", "r²SCAN+rVV10 relaxation in VASP, 6 runs (98 to 99 atoms): 557 to 2,413 s each on 16 vCPUs (AMD EPYC, Intel Xeon).", "r²SCAN response to a field in VASP, 4 runs (99 atoms): 2,609 to 4,081 s each on 16 vCPUs (AMD EPYC, Intel Xeon).", "r²SCAN+rVV10 force constants in VASP, 4 runs (99 atoms): 1,014 to 1,453 s each on 16 vCPUs (AMD EPYC).", "r²SCAN+rVV10 elastic constants in VASP, 6 runs (98 to 99 atoms): 1,638 to 3,488 s each on 16 vCPUs (AMD EPYC, Intel Xeon).", "HSE06 levels in VASP, 4 runs (99 atoms): 336 to 508 s each on 16 vCPUs (AMD EPYC, Intel Xeon).", "r²SCAN optical spectrum in VASP, 4 runs (99 atoms): 739 to 1,395 s each on 16 vCPUs (AMD EPYC, Intel Xeon)."]}